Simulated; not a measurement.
{"material": "Pd5AgP", "space_group": "P4/mmm (123)", "method": "Plane-wave PAW DFT in our DFT code, on a perfect, fully ordered crystal, which may really be disordered, or stable only at another pressure or temperature. The main method, r²SCAN, relaxed it at 0 K within its space group, and searched its primitive cell for a lower electronic or magnetic state. Its Fermi surface is in r²SCAN, PBEsol, LAK (the meta-GGA of Lebeda, Aschebrock and Kümmel), HSE06 and r²SCAN with spin–orbit coupling, all from that structure and any moments, with no further search. Spin–orbit coupling is left out unless it's named. The interpolated bands were cut into sheets at a row of energies, for a thermal mean at 295 K, and Chambers's formula was summed over the electrons' semiclassical orbits on them, without magnetic breakdown. Except in any section on phonons, the scattering isn't calculated. Every state is assumed to have either the same mean free path λ or the same relaxation time, whose size then cancels from the weak-field Hall coefficient. In r²SCAN and PBEsol the sheets are the program's coarser ones, since the run with the usual ones failed. The Hall tensors for assumed scattering in r²SCAN and PBEsol, at 295 K, and any bands' parts of them, come instead from further runs, in which our own code summed the weak-field limit of Chambers's formula over the sheets' triangles, with no orbits. Those sheets were cut at the usual accuracy, though in r²SCAN and PBEsol without the program's optional refinement.", "definitions": "The Hall tensor R is that of E = (R B) × J, and is negative for electrons. Its mean is a third of its trace. The Hall density is 1/|eR|, from that mean, and counts the carriers only for a single round pocket. ρλ is the resistivity times an equal path, and its mean is that of the mean conductivity. The Hall mobility is the size of the mean R over the mean resistivity, so in an anisotropic metal it mixes directions. It's left out where the anisotropy is extreme, or puts it above the mobility for every choice of axes. The ballistic conductance is per area of the named plane. x lies along a, y in the plane of a and b, and z at right angles to both.", "tests": "Our tests, as shares of a Hall tensor's largest component (or of 0.5e-10 m³/C, if that is more), for assumed scattering: in the main method, finer meshes and sheets moved about 4,000 metals' tensors at 0 K by a median 0.3%, about one in 100 by over 10%, and the worst by 56%. Our own sum over the triangles stands in for the orbits where the usual sheets failed, where ρλ differs over tenfold between directions, or where the tensors at 0 and 295 K lie very far apart. In PBEsol, VASP with BoltzTraP2 repeated 131 cells of up to 8 atoms within a median 2.5% for equal paths and 5% for equal times, though a tenth were over about 20% off, and the worst 73%. The finer settings moved the mean transverse magnetoresistance at 100 T nm by a median 0.3% of itself and up to 20%, where it's over 0.001%. HSE06's k-mesh is twice as coarse as the others', and neither it nor the phonons' meshes were tested.", "lab_check": "Our Hall coefficients missed their lab check, which was fixed beforehand for equal paths. In 15 nonmagnetic compounds at room temperature, two of them silicides and none an aluminide, the main method's differed from the measured ones by a median 59%, with one sign wrong, and 5 of 14 elements' signs were wrong too. For equal times the compounds' differed by 57%, with no sign wrong. With the phonons' own scattering they differed by 39%, with no sign wrong, in the 14 that gave a value. Most of the measurements are of films or were read off figures, and three doubtful ones were left out. Other studies of three of our worst misses, which we looked for only afterwards, differ from those used by up to tenfold and lie nearer to ours, so these figures may overstate our errors up to twofold.", "series": ["Crystals in P4/mmm with 1 P, 1+4 Pd and 1 X in the primitive cell: Hall coefficients"], "doubts": ["Some of these results are doubtful; see the notes after them."], "with_the_phonons'_scattering": {"method": "The linearised Boltzmann equation was solved at 295 K, at each functional's own 0 K lattice and without spin–orbit coupling, with harmonic phonons and their couplings from density-functional perturbation theory. It leaves out thermal expansion, anharmonicity, defects and all other scattering. The mean free path is ρλ over the resistivity, averaged over three axes.", "by_method": {"r²SCAN": {"Hall_coefficient_1e-10_m3_C": {"field along a": -1.63, "field along c": -0.741, "mean": -1.33}, "resistivity_uohm_cm": {"along a": 8.88, "along c": 10.7, "mean": 9.41}, "mean_free_path_nm": 13.8, "Hall_mobility_cm2_V_s": 14.0, "cell_lengths_A": [3.93, 3.93, 6.925]}}, "the_resistivity's_lab_check": "This method missed its lab check. At room temperature the main method differed from the measured phonon-limited resistivities of 10 compounds by a factor of 1.6 on average (7 too low). Studies of one compound can differ by 70%. It differed from 16 less certain values, most of which include defects' resistance, by a factor of 1.9 on average (15 too low)."}, "Hall_coefficient_at_295_K_for_assumed_scattering_1e-10_m3_C": {"r²SCAN": {"equal_mean_free_paths": {"field along a": -2.37, "field along c": -0.177, "mean": -1.64}, "equal_relaxation_times": {"field along a": -1.84, "field along c": -1.55, "mean": -1.75}}, "PBEsol": {"equal_mean_free_paths": {"field along a": -2.1, "field along c": -0.256, "mean": -1.49}, "equal_relaxation_times": {"field along a": -1.54, "field along c": -1.94, "mean": -1.67}}, "LAK": {"equal_mean_free_paths": {"field along a": -2.44, "field along c": -0.144, "mean": -1.68}, "equal_relaxation_times": {"field along a": -2.03, "field along c": -1.33, "mean": -1.79}}, "HSE06": {"equal_mean_free_paths": {"field along a": -2.32, "field along c": -0.095, "mean": -1.58}, "equal_relaxation_times": {"field along a": -1.8, "field along c": -1.33, "mean": -1.64}}, "r²SCAN with spin–orbit coupling": {"equal_mean_free_paths": {"field along a": -2.51, "field along c": -0.369, "mean": -1.79}, "equal_relaxation_times": {"field along a": -1.73, "field along c": -1.71, "mean": -1.72}}}, "its_mean_for_equal_paths": {"sign": "All 5 methods with a value have it negative, though they share that assumption.", "range_across_methods_1e-10_m3_C": 0.3, "as_percent_of_their_mean_size": 18.0}, "from_that_mean": {"r²SCAN": {"sign": "as of electrons", "Hall_density_1e22_per_cm3": 3.8, "Hall_density_per_atom": 0.581, "Hall_mobility_for_each_nm_of_path_cm2_V_s": 1.26}, "PBEsol": {"sign": "as of electrons", "Hall_density_1e22_per_cm3": 4.2, "Hall_density_per_atom": 0.641, "Hall_mobility_for_each_nm_of_path_cm2_V_s": 1.2}, "LAK": {"sign": "as of electrons", "Hall_density_1e22_per_cm3": 3.72, "Hall_density_per_atom": 0.569, "Hall_mobility_for_each_nm_of_path_cm2_V_s": 1.23}, "HSE06": {"sign": "as of electrons", "Hall_density_1e22_per_cm3": 3.95, "Hall_density_per_atom": 0.604, "Hall_mobility_for_each_nm_of_path_cm2_V_s": 1.17}, "r²SCAN with spin–orbit coupling": {"sign": "as of electrons", "Hall_density_1e22_per_cm3": 3.48, "Hall_density_per_atom": 0.531, "Hall_mobility_for_each_nm_of_path_cm2_V_s": 1.36}}, "by_band_in_r²SCAN_for_equal_paths": {"about": "The bands near the Fermi level, upwards in energy, but for those with next to no part. Two that a screw axis sticks together on a face of the zone count as one.", "bands": [{"percent_of_the_conductivity": 0.3, "part_of_the_mean_Hall_coefficient_1e-10_m3_C": 0.073}, {"percent_of_the_conductivity": 44.3, "part_of_the_mean_Hall_coefficient_1e-10_m3_C": 3.08}, {"percent_of_the_conductivity": 55.4, "part_of_the_mean_Hall_coefficient_1e-10_m3_C": -4.8}]}, "magnetoresistance": {"about": "The rise of the resistivity in a field, in % and to no finer than 0.001, for equal paths. It depends only on the field times the path. A mean is over fields and currents along x, y and z. These values have no lab check.", "transverse_mean": {"r²SCAN": {"100 T nm": 1.4, "1000 T nm": 54.0}, "PBEsol": {"100 T nm": 1.6, "1000 T nm": 57.0}, "LAK": {"100 T nm": 1.3, "1000 T nm": 52.0}, "HSE06": {"100 T nm": 1.3, "1000 T nm": 52.0}, "r²SCAN with spin–orbit coupling": {"100 T nm": 1.3, "1000 T nm": 54.0}}, "longitudinal_mean": {"r²SCAN": {"100 T nm": 0.37, "1000 T nm": 8.4}, "PBEsol": {"100 T nm": 0.52, "1000 T nm": 11.0}, "LAK": {"100 T nm": 0.31, "1000 T nm": 7.3}, "HSE06": {"100 T nm": 0.29, "1000 T nm": 6.8}, "r²SCAN with spin–orbit coupling": {"100 T nm": 0.34, "1000 T nm": 8.5}}, "in_r²SCAN_at_100_T_nm": {"field along x": {"current along x": 0.49, "current along y": 1.9, "current along z": 1.2}, "field along y": {"current along x": 1.9, "current along y": 0.49, "current along z": 1.2}, "field along z": {"current along x": 0.91, "current along y": 0.91, "current along z": 0.13}}}, "Fermi_surface": {"r²SCAN": {"rho_lambda_1e-16_ohm_m2": {"along a": 13.1, "along c": 12.9, "mean": 13.0}, "mean_speed_1e5_m_s": 6.55, "ballistic_conductance_1e15_S_m2": {"(001)": 0.578, "(100)": 0.556, "(110)": 0.593, "(101)": 0.573, "(111)": 0.584}}, "PBEsol": {"rho_lambda_1e-16_ohm_m2": {"along a": 11.9, "along c": 13.4, "mean": 12.4}, "mean_speed_1e5_m_s": 6.01, "ballistic_conductance_1e15_S_m2": {"(001)": 0.579, "(100)": 0.605, "(110)": 0.638, "(101)": 0.61, "(111)": 0.622}}, "LAK": {"rho_lambda_1e-16_ohm_m2": {"along a": 14.1, "along c": 12.6, "mean": 13.6}, "mean_speed_1e5_m_s": 6.79, "ballistic_conductance_1e15_S_m2": {"(001)": 0.577, "(100)": 0.518, "(110)": 0.557, "(101)": 0.545, "(111)": 0.554}}, "HSE06": {"rho_lambda_1e-16_ohm_m2": {"along a": 14.0, "along c": 12.6, "mean": 13.5}, "mean_speed_1e5_m_s": 7.95, "ballistic_conductance_1e15_S_m2": {"(001)": 0.577, "(100)": 0.521, "(110)": 0.563, "(101)": 0.548, "(111)": 0.561}}, "r²SCAN with spin–orbit coupling": {"rho_lambda_1e-16_ohm_m2": {"along a": 13.3, "along c": 13.0, "mean": 13.2}, "mean_speed_1e5_m_s": 6.4, "ballistic_conductance_1e15_S_m2": {"(001)": 0.572, "(100)": 0.546, "(110)": 0.581, "(101)": 0.565, "(111)": 0.575}}}, "at_0_K": {"Hall_coefficient_1e-10_m3_C": {"r²SCAN": {"equal_mean_free_paths": {"field along a": -2.43, "field along c": -0.214, "mean": -1.69}, "equal_relaxation_times": {"field along a": -1.91, "field along c": -1.58, "mean": -1.8}}}, "largest_change_of_a_component_with_finer_meshes_and_sheets_in_r²SCAN": {"equal_mean_free_paths": {"1e-10_m3_C": 0.005, "percent_of_the_largest_component": 0.2}, "equal_relaxation_times": {"1e-10_m3_C": 0.0, "percent_of_the_largest_component": 0.0}}}, "copper_calculated_likewise": {"Hall_coefficient_at_295_K_1e-10_m3_C": {"with_the_phonons'_scattering": {"r²SCAN": -0.399, "PBEsol": -0.389, "RPBE": -0.477}, "equal_mean_free_paths": {"r²SCAN": -0.357, "PBEsol": -0.358, "LAK": -0.35, "HSE06": -0.375}, "equal_relaxation_times": {"r²SCAN": -0.452, "PBEsol": -0.453, "LAK": -0.444, "HSE06": -0.472}}, "transverse_magnetoresistance_at_100_T_nm_percent": {"r²SCAN": 0.027, "PBEsol": 0.027, "LAK": 0.027, "HSE06": 0.028}}, "structure_in_r²SCAN": {"conventional_cell": {"lengths_A": [3.9302, 3.9302, 6.9246], "angles_deg": [90.0, 90.0, 90.0]}, "primitive_vectors_A": [[3.9302, 0.0, 0.0], [0.0, 3.9302, 0.0], [0.0, 0.0, 6.9246]], "fractional_sites": [["Pd", 0.0, 0.0, 0.0], ["Pd", 0.0, 0.5, 0.2994], ["Pd", 0.5, 0.0, 0.2994], ["Pd", 0.0, 0.5, 0.7006], ["Pd", 0.5, 0.0, 0.7006], ["Ag", 0.5, 0.5, 0.0], ["P", 0.0, 0.0, 0.5]]}, "notes_on_the_results": {"doubts": ["In HSE06 the program warned of a possible lower state, with a gap or unpaired spins, though true metals can get that warning too. None was searched for.", "In r²SCAN its bands' parts of the mean Hall coefficient for equal paths nearly cancel, so unequal scattering could change even its sign."]}, "run_times": ["r²SCAN relaxation of the crystal, with a search for lower electronic states, in our DFT code (7 atoms): 68 s on 32 vCPUs (Intel Xeon).", "r²SCAN Fermi sheets at 295 K, with their orbits in a magnetic field, in our DFT code, in which at least one calculation stopped for want of memory: 27 s on 16 vCPUs (AMD EPYC).", "r²SCAN Fermi sheets at 295 K, with their orbits in a magnetic field, in our DFT code (7 atoms): 36 s on 16 vCPUs (Intel Xeon).", "r²SCAN Fermi sheets at 0 K, with their orbits in a magnetic field, in our DFT code, 2 runs (7 atoms): 22 to 25 s each on 16 vCPUs (AMD EPYC, AMD EPYC 9755).", "PBEsol Fermi sheets at 295 K, with their orbits in a magnetic field, in our DFT code, in which at least one calculation stopped for want of memory: 57 s on 16 vCPUs (Intel Xeon).", "PBEsol Fermi sheets at 295 K, with their orbits in a magnetic field, in our DFT code (7 atoms): 41 s on 16 vCPUs (AMD EPYC 9755).", "LAK Fermi sheets at 295 K, with their orbits in a magnetic field, in our DFT code (7 atoms): 180 s on 16 vCPUs (AMD EPYC).", "HSE06 Fermi sheets at 295 K, with their orbits in a magnetic field, in our DFT code (7 atoms): 113 s on 16 vCPUs (AMD EPYC 9R45).", "r²SCAN with spin–orbit coupling Fermi sheets at 295 K, with their orbits in a magnetic field, in our DFT code (7 atoms): 174 s on 16 vCPUs (AMD EPYC).", "r²SCAN phonons and their Hall coefficient, in our DFT code (7 atoms): 1,262 s on 32 vCPUs (AMD EPYC).", "r²SCAN Fermi sheets at 295 K, for the sum over their triangles, in our DFT code (7 atoms): 33 s on 16 vCPUs (AMD EPYC).", "PBEsol Fermi sheets at 295 K, for the sum over their triangles, in our DFT code (7 atoms): 49 s on 16 vCPUs (Intel Xeon)."]}